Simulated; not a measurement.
{"formula": "LaRh2Zn2B", "space_group": "P4/mmm", "property": "optical response and colour of a metal", "method": {"name": "r²SCAN", "program": "dft", "known_error": "In our tests on 21 metals, its reflectance near 633 nm missed the measured one by 4 percentage points in the median, but by 19 to 28 in copper, TiN and AuAl₂, and in an earlier test by 38 in VN."}, "notes": ["The spectrum is that of independent particles, without local fields or spin–orbit coupling. The free electrons' damping isn't calculated, but taken as 0.1 eV. The transitions between bands are smeared by 0.1 eV, and their lifetimes, which would smooth peaks and dips, are left out.", "A reflectance is a flat surface's at normal incidence, and the colour is that of its mirror reflection in daylight. They and ε are means over polarisations. The film is free-standing and has that mean ε, and the sunlight is AM1.5G. The sphere is far smaller than the wavelength, and a value for a range is a mean over photon energy.", "r²SCAN misplaces the f levels of La, so the transitions from or to them are unreliable.", "The lowest plasmon is taken as the first energy at which ε₁ rises through zero with an ε₂ under 2, or under 5 if that zero is sharp. The strongest peak of energy loss can lie far higher. Over 8 eV ε₁ often grazes zero, so the plasmon can be many eV wide, and another zero could have counted. Its energy hasn't been tested against measurement."], "structure": {"cell": {"a": 4.133, "c": 5.755}, "sites": [["La", "1a", 0, 0, 0], ["Rh", "2e", 0, 0.5, 0.5], ["Zn", "2h", 0.5, 0.5, 0.2267], ["B", "1b", 0, 0, 0.5]], "relaxed_in": "r²SCAN", "starting_structure": "a calculated one from the Alexandria database"}, "values": {"unscreened_plasma_energy_of_free_electrons_eV": 3.14, "least_unscreened_plasma_energy_over_polarisations_eV": 2.87, "polarisation_of_plasmon_and_onset": "along c", "lowest_plasmon_eV": 9.21, "interband_onset_eV": null, "reflectance_percent": {"450 nm": 47, "550 nm": 48, "633 nm": 47, "650 nm": 46}, "permittivity_at_633_nm": {"ε1": 5.1, "ε2": 16}, "interband_ε2": {"0.5 eV": 48, "0.75 eV": 34, "1 eV": 36, "1.25 eV": 29, "1.5 eV": 19, "2 eV": 17, "3 eV": 12, "5 eV": 7.5}, "colour_CIELAB": {"L*": 75, "a*": 1, "b*": 1, "C*": 1}, "sunlight_absorbed_by_an_opaque_piece_percent": 47, "daylight_through_a_10_nm_film_percent": 28, "width_of_hyperbolic_range_eV": 0.0, "absorption_of_a_small_sphere_in_water_um2_per_um3": {"400 to 700 nm": 16, "700 to 1350 nm": 6.5}, "mean_interband_ε2_from_800_to_2500_nm": 33}, "ground_state": {"method": "r²SCAN", "program": "dft", "energy_above_hull_meV_per_atom": 50, "magnetic_order": "none"}, "notes_on_the_results": {"notes": ["The free electrons' plasma energy is 3.14 eV (2.9 across c and 3.6 along c). The plasmon is given for light polarised along c, where the crystal conducts best. That polarisation's ε₁ first rises through zero at 1.36 eV, but with an ε₂ of 10 that is too damped to count as a plasmon. The lowest zero that is sharp, or has little loss, is the plasmon at 9.21 eV.", "Up to 8 eV, the mean ε₂ of the transitions between bands has a local peak of 49 at 0.5 eV. For light polarised along c, the ε₂ of the transitions between bands is already over 1 at 0.3 eV, the lowest energy that is looked at, so no onset is given. A clear window, in which it stays under 1 just above the plasmon, is looked for only where the plasmon lies under 5 eV.", "At 633 nm, depending on the polarisation, it reflects 49% across c and 43% along c, a contrast of 6 points.", "Between 0.5 and 5 eV, a small sphere of it in water absorbs with its most prominent peak at 4.32 eV, where its cross-section for each volume is 54 μm² per μm³ and ε is −0.12 + 5.8i for the polarisation that absorbs most. The sphere's plasmon needs ε₁ near −3.5 and a small ε₂.", "From 2.17 eV to 4.18 eV, ε₁ is negative for one polarisation and positive for another, and that is the widest of several such stretches. But to count as hyperbolic it has to be larger in size than ε₂ in both, and no such range is 0.05 eV wide. Within that stretch it comes nearest at 3.16 eV, where ε is −2.3 + 10i across c and 5.3 + 12i along c."]}, "run_times": {"this_property": ["r²SCAN single point with independent-particle optics (6 atoms, 640 k-points, 320-point k-mesh for the optics, 89 bands, k·p interpolation between the k-points): 37 s on 4 vCPUs (AMD EPYC)."]}}